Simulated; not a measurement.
{"formula": "Zr4Co2Ga5", "space_group": "P2/m", "property": "relaxed structure and formation energy", "method": {"name": "r²SCAN", "program": "dft", "known_error": "On magnetic metals in our tests, it missed measured formation enthalpies by 0.08 eV per atom and volumes by 2% on average. Its competing phases and elements may have used any of our builds. Put on one zero, their energies agreed within 0.13 meV per atom in nine of ten, but about one magnetic run in fifty ended in another state."}, "notes": ["A learned potential took the relaxation's first steps, and DFT finished it. No distortion of lower symmetry was looked for, except any that an order of spins or orbitals brings, so the crystal may be unstable against one.", "The hull is built from a list of measured and predicted phases of these elements, in the same method. Most of those were relaxed by a learned potential and then loosely by DFT, which in a few left the potential's cell as it was.", "In our tests the cohesive energies of 22 transition metals missed by 0.4 eV per atom on average, and a compound carries its elements' errors in proportion.", "The states at the Fermi level are averaged over about 0.1 eV.", "A label such as Zr1 counts that element's sites, in the structure's order.", "The formation energy is relative to ω-Zr (lower in r²SCAN than its usual form), ferromagnetic fcc Co (lower in r²SCAN than its usual form) and α-Ga.", "Our list of phases has no other structure of this formula, so none was compared.", "r²SCAN puts the magnetic metals Cr, Fe and Co too low in energy beside many of their compounds, so one that has been made can seem unstable, most of all where that element is among its competing phases. In our tests, the formation energies of CoSb, Co₂P, Zr₂Co, HfCo₂, FeGe, FeSi and Cr₃Si lay about 0.1 to 0.2 eV per atom above measured ones, but those of Pt's alloys with Cr or Fe (CrPt₃, FePt, FePt₃ and Fe₃Pt) lay about as far below.", "r²SCAN can give a metal moments that are too large, or that the real one lacks, and can choose the wrong order."], "structure": {"cell": {"a": 6.824, "b": 3.202, "c": 8.715, "beta": 94.5}, "sites": [["Zr", "2m", 0.2635, 0, 0.555], ["Zr", "2m", 0.3317, 0, 0.1319], ["Co", "2n", 0.4304, 0.5, 0.3595], ["Ga", "1b", 0, 0.5, 0], ["Ga", "2n", 0.0542, 0.5, 0.3074], ["Ga", "2n", 0.3159, 0.5, 0.8421]], "relaxed_in": "r²SCAN", "before_relaxation": {"source": "a calculated one from the Alexandria database", "space_group": "P2/m", "cell": {"a": 6.887, "b": 3.249, "c": 8.658, "beta": 94.32}, "sites": [["Zr", "2m", 0.2671, 0, 0.5573], ["Zr", "2m", 0.3276, 0, 0.1373], ["Co", "2n", 0.4266, 0.5, 0.3601], ["Ga", "1b", 0, 0.5, 0], ["Ga", "2n", 0.051, 0.5, 0.3131], ["Ga", "2n", 0.3227, 0.5, 0.8455]]}}, "values": {"formation_energy_eV_per_atom": -0.497, "energy_above_hull_meV_per_atom": 109, "cohesive_energy_eV_per_atom": 4.72, "band_gap_eV": 0.0, "states_at_fermi_level_per_eV_per_atom": 0.45, "unenhanced_sommerfeld_coefficient_mJ_per_K2_per_mol_of_atoms": 1.05, "density_g_per_cm3": 7.27, "volume_Å3_per_atom": 17.26, "magnetic_order": "antiferromagnetic", "kind_of_order_is_decided_in_this_method": true, "net_moment_μB_per_formula_unit": 0.0, "dimensions_of_bonding": 3, "is_polar": false, "nearest_neighbours_Å": {"Co–Co": 2.56, "Co–Ga": 2.56, "Zr–Co": 2.6, "Ga–Ga": 2.65}, "neighbours": {"Zr1": "4 Co (2 at 2.66 and 2 at 2.69 Å), 6 Ga (2 at 2.96, 2 at 2.97 and 2 at 3.02 Å) and 6 Zr at 3.20 to 3.75 Å", "Zr2": "2 Co at 2.60 Å (76° apart), 8 Ga at 2.88 to 2.99 Å and 3 Zr (2 at 3.20 and 1 at 3.37 Å)", "Co": "1 Co at 2.56 Å, 2 Ga at 2.56 and 2.57 Å and 6 Zr (2 at 2.60, 2 at 2.66 and 2 at 2.69 Å)", "Ga1": "6 Ga (2 at 2.65, 2 at 2.68 and 2 at 3.20 Å) and 4 Zr at 2.93 Å", "Ga2": "1 Co at 2.57 Å, 4 Ga (1 at 2.68, 1 at 2.75 and 2 at 3.20 Å) and 6 Zr (2 at 2.96, 2 at 2.99 and 2 at 3.02 Å)", "Ga3": "1 Co at 2.56 Å, 4 Ga (1 at 2.65, 1 at 2.75 and 2 at 3.20 Å) and 6 Zr (2 at 2.88, 2 at 2.97 and 2 at 2.98 Å)"}, "lowest_mixture_of_other_formulas": [{"formula": "Zr3Co2Ga4", "space_group": "P-6", "share_of_atoms": 0.818, "formation_energy_eV_per_atom": -0.579, "structure_is_by_analogy": true}, {"formula": "ZrGa", "space_group": "I4_1/amd", "share_of_atoms": 0.182, "formation_energy_eV_per_atom": -0.724, "structure_is_from": "the Materials Project"}], "energy_above_that_mixture_meV_per_atom": 109}, "notes_on_the_results": {"notes": ["The relaxed crystal is itself among the listed phases, one built by analogy with a form of Zr₄Co₂In₅."]}, "run_times": {"relaxation_and_ground_state": ["The learned potential PET-OMat, first guess at the structure, which DFT may not use (11 atoms): 7 s on 4 vCPUs (AMD EPYC).", "r²SCAN single point, 2 runs (11 atoms): 20 s (160 k-points, light settings) and 21 s (48 k-points, spin-polarised) on 4 vCPUs (Intel Xeon).", "r²SCAN single point, 21 runs (spin-polarised): from 7 s (11 atoms, 168 k-points, light settings) to 38 s (22 atoms, 240 k-points) on 16 vCPUs, summing to 6.3 min.", "r²SCAN relaxation, 2 runs (spin-polarised): 16 s (11 atoms, 192 k-points, 6 steps) and 28 s (22 atoms, 108 k-points, 5 steps) on 16 vCPUs (AMD EPYC).", "r²SCAN single point, 2 runs (22 atoms, spin-polarised, light settings): 54 s (100 k-points) and 59 s (96 k-points) on 16 vCPUs (AMD EPYC).", "r²SCAN single point with band energies (22 atoms, 240 k-points, bands at 182 k-points, spin-polarised): 95 s on 16 vCPUs (AMD EPYC).", "Together these used 2.9 vCPU-hours."]}}